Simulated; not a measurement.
{"formula": "CsHF3", "space_group": "P2_1/c", "property": "orbital make-up of the electronic states", "method": {"name": "r²SCAN, with Löwdin's projections of the states", "program": "our DFT code", "known_error": "In our tests on 61 crystals, our DFT code and VASP agreed within 0.05 eV on a centre and 1 point on a share nine times in ten, but another choice of orbitals often changes a share by 10 to 60% of itself, and typically moves a centre by 0.1 eV, or by 0.3 for an early metal's d and 0.7 for a metal's p."}, "notes": ["Our DFT code projects the states on free atoms' orbitals, made orthogonal by Löwdin's method, and our own script averages over energy, so counts and shares are approximate.", "A shell's centre is the mean energy of the middle 80% of its filled states, over all its element's atoms, and its marks are the means around their 10% and 90% points. Its count includes its share of the bonds, so a formally empty shell has one too.", "What a shell has below the lowest energy that is counted, as in the 2s bands of N, O and F, is left out, so its count can be short.", "Energies are from the valence-band top, and states are counted down to −12 eV, or −17 for Cs 5p. A shell may have gaps between its marks, so its centre is a mean and needn't be a level. Weight in a distant band can pull a mark far out, and the centre too.", "The shares of the highest filled and the lowest empty state are means over any states that are degenerate with them. Those within 0.3 eV can differ, since a flatter band nearby can outweigh that state.", "The rest of the states lies in shells that aren't named, such as most elements' outer s, or in no orbital, as between the atoms. Most metals' empty p shells aren't projected on, so their neighbours' counts and shares take in part of that weight.", "The empty d shell of Cs isn't projected on, so the other atoms' shares take in part of that weight.", "These states are calculated without spin–orbit coupling, which would split Cs 5p.", "The remaining notes are on the crystal's structure and ground state.", "The gap of a halide in r²SCAN is typically 25 to 35% too narrow, by our tests."], "structure": {"cell": {"a": 5.436, "b": 7.286, "c": 10.335, "beta": 111.4}, "sites": [["Cs", "4e", 0.2214, 0.2296, 0.1418], ["H", "4e", 0.195, 0.7218, 0.1483], ["F", "4e", 0.0955, 0.6254, 0.1884], ["F", "4e", 0.3084, 0.6679, 0.5994], ["F", "4e", 0.4509, 0.5855, 0.0243]], "relaxed_in": "r²SCAN", "starting_structure": "a calculated one from the Alexandria database"}, "values": {"filled_shells": {"Cs 5p": {"electrons_per_atom": 6.0, "centre_eV": -4.1, "lower_mark_eV": -4.7, "upper_mark_eV": -3.1}, "H 1s": {"electrons_per_atom": 0.3, "centre_eV": -4.79, "lower_mark_eV": -5.1, "upper_mark_eV": -3.9}, "F 2p": {"electrons_per_atom": 5.5, "centre_eV": -1.6, "lower_mark_eV": -5.1, "upper_mark_eV": -0.2}}, "shares_within_0.3_eV_of_the_valence_band_top_percent": {"F 2p": 96, "the rest": 4}, "shares_within_0.3_eV_of_the_conduction_band_bottom_percent": {"F 2p": 97, "the rest": 3}, "shares_of_the_highest_filled_state_percent": {"F 2p": 95, "the rest": 5}, "shares_of_the_lowest_empty_state_percent": {"F 2p": 96, "the rest": 4}}, "ground_state": {"method": "r²SCAN", "program": "our DFT code", "energy_above_hull_meV_per_atom": 20, "magnetic_order": "none"}, "notes_on_the_results": {"notes": ["The highest energy at which Cs 5p holds most of the states is −3.66 eV, and the next band begins 0.15 eV above that."]}, "run_times": {"this_property": ["Our DFT code, r²SCAN single point with density of states (20 atoms, 60 k-points, 528-point k-mesh for the density of states): 40 s on 16 vCPUs (Intel Xeon)."]}}